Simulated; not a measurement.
{"formula": "PdPt2Cu9", "space_group": "P4/mmm", "property": "Bader charges", "method": {"name": "r²SCAN, with Bader's analysis of the density", "program": "our DFT code", "known_error": "In our tests on over 100 crystals, our DFT code's and VASP's mean charges of an element differed by 0.01 e in the median, and by about 0.3 e at most, in perchlorates, where our DFT code's match a calculation with all the electrons."}, "notes": ["Sites are numbered by element in the order of the structure's list, and are given only where an element's atoms differ by 0.05 e or more.", "A Bader charge is not an oxidation state: in a salt it's usually smaller, and in an alloy it also counts how the atoms share the space.", "Our own script averages the atoms' charges, and gives any maximum of the density on a bond between two like atoms of a non-metal or metalloid to those atoms.", "Electrons between the atoms, as in an electride, count as an atom's unless the density has a maximum there.", "The values leave out spin–orbit coupling."], "values": {"mean_charges_e": {"Pd": -0.4, "Pt": -0.69, "Cu": 0.2}, "charges_of_unlike_sites_e": {"Cu1": 0.13, "Cu2": 0.23, "Cu3": 0.23, "Cu4": 0.18}, "mean_basin_volumes_Å3": {"Pd": 15.6, "Pt": 17.7, "Cu": 11.0}}, "structure": {"cell": {"a": 3.681, "c": 11.034}, "sites": [["Pd", "1a", 0, 0, 0], ["Pt", "2g", 0, 0, 0.333], ["Cu", "1c", 0.5, 0.5, 0], ["Cu", "2e", 0, 0.5, 0.5], ["Cu", "2h", 0.5, 0.5, 0.3326], ["Cu", "4i", 0, 0.5, 0.1662]], "relaxed_in": "r²SCAN", "starting_structure": "a calculated one from the Alexandria database"}, "ground_state": {"method": "r²SCAN", "program": "our DFT code", "energy_above_hull_meV_per_atom": 2, "magnetic_order": "none"}, "run_times": {"this_property": ["Our DFT code, r²SCAN single point with Bader charges (12 atoms, 588 k-points): 59 s on 4 vCPUs (AMD EPYC)."]}}